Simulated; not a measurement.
{"formula": "Ba2InSbTe5", "space_group": "Cmc2_1", "property": "band gap under pressure", "method": {"name": "r²SCAN+rVV10, from cells of slightly less and more volume with the shape and atoms relaxed, at 0 K", "program": "dft", "known_error": "In our tests of r²SCAN on nine mostly stiff crystals without moments, the gap's dE/d ln V was on average 1.0 eV from the measured one and its dE/dP 7 meV per GPa, though a soft crystal's error per GPa can be many times that."}, "notes": ["The slopes leave out spin–orbit coupling, which can change them.", "The remaining notes are on the crystal's structure and ground state.", "Without spin–orbit coupling, a narrow gap in r²SCAN+rVV10 of a compound of Sb, Te, Hg or Tl can be too wide as well as too narrow."], "caution": "Some of these results are doubtful; see the notes after them.", "values": {"gap_slope_with_pressure_meV_per_GPa": 5.5, "gap_slope_with_log_volume_eV": -0.18, "least_direct_gap_slope_with_log_volume_eV": -0.17, "hydrostatic_bulk_modulus_GPa": 33.0}, "structure": {"cell": {"a": 4.576, "b": 20.415, "c": 13.982}, "sites": [["Ba", "4a", 0, 0.1132, 0], ["Ba", "4a", 0, 0.1286, 0.3772], ["In", "4a", 0, 0.4356, 0.243], ["Sb", "4a", 0, 0.216, 0.6657], ["Te", "4a", 0, 0.0475, 0.6273], ["Te", "4a", 0, 0.2826, 0.0229], ["Te", "4a", 0, 0.3068, 0.3228], ["Te", "4a", 0, 0.355, 0.6866], ["Te", "4a", 0, 0.4966, 0.9138]], "relaxed_in": "r²SCAN+rVV10", "starting_structure": "a calculated one from the Alexandria database"}, "ground_state": {"method": "r²SCAN+rVV10", "program": "dft", "energy_above_hull_meV_per_atom": 0, "band_gap_eV": 0.91, "band_gap_with_spin_orbit_eV": 0.85, "magnetic_order": "none"}, "notes_on_the_results": {"notes": ["With 2% less and more volume (steps of 0.02 in ln V), and the shape and atoms relaxed, the pressure changes by +0.69 and −0.63 GPa, which is a bulk modulus of 33.0 GPa. Each 1% of volume changes a by 0.21%, b by 0.43% and c by 0.36%.", "The r²SCAN+rVV10 gap changes by +4 meV when squeezed and by −3 meV when stretched, so dE/d ln V is −0.18 eV and dE/dP is 5.5 meV per GPa.", "The least direct gap changes by +4 meV when squeezed and by −3 meV when stretched, so its dE/d ln V is −0.17 eV and its dE/dP is 5.3 meV per GPa.", "A slope of under 1 eV in the volume is within the method's error, so even its sign is unsure."]}, "run_times": {"this_property": ["r²SCAN+rVV10 relaxation in a fixed cell, 6 runs (18 atoms, 81 k-points): from 60 s (5 steps) to 99 s (6 steps) on 16 vCPUs (Intel Xeon), summing to 7.3 min.", "r²SCAN+rVV10 single point with band energies, 3 runs (18 atoms, 40 k-points, bands at 23 k-points): 20 to 36 s each on 16 vCPUs (Intel Xeon), summing to 88 s.", "Together these used 2.3 vCPU-hours."]}}